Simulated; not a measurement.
{"formula": "Ca6RuGa2", "space_group": "P-62m", "property": "magnetic moments under pressure", "method": {"name": "r²SCAN, from cells of slightly less and more volume with the shape and atoms relaxed, at 0 K", "program": "dft", "known_error": "In our tests of r²SCAN on three strongly magnetic metals, the net moment's fall with pressure was within 12% of the measured one in two of them, but three times too small in YFe₂, and in 29 crystals whose d ln m/d ln V was 1 or more, another meta-GGA found no magnetic order in half, and typically differed by a factor of two in the rest."}, "caution": "The crystal's structure or ground state is in some doubt; see the notes after the results.", "structure": {"cell": {"a": 8.333, "c": 4.176}, "sites": [["Ca", "3f", 0.4046, 0, 0], ["Ca", "3g", 0.7601, 0, 0.5], ["Ru", "1a", 0, 0, 0], ["Ga", "2d", "1/3", "2/3", 0.5]], "relaxed_in": "r²SCAN", "starting_structure": "a calculated one from the Alexandria database"}, "values": {"log_moment_slope_with_log_volume": 6.15, "hydrostatic_bulk_modulus_GPa": 35.4}, "ground_state": {"method": "r²SCAN", "program": "dft", "energy_above_hull_meV_per_atom": 98, "magnetic_order": "ferromagnetic", "kind_of_order_is_decided_in_this_method": false}, "notes_on_the_results": {"notes": ["With 2% less and more volume (steps of 0.02 in ln V), and the shape and atoms relaxed, in the same magnetic order, the pressure changes by +0.74 and −0.68 GPa, which is a bulk modulus of 35.4 GPa. Each 1% of volume changes a by 0.35% and c by 0.30%.", "The integral of the spin density's size, which is 0.07 μB per atom, changes by −11.90% when squeezed and by +12.70% when stretched, so d ln m/d ln V is 6.15. The net moment changes by −0.025 and +0.025 μB per formula unit.", "The remaining notes are on the crystal's structure and ground state.", "The magnetic order is undecided, since the lowest states are too close to rank with confidence. DFT often gives a metal weak moments that the real one lacks, so this one's may not be real."]}, "run_times": {"this_property": ["r²SCAN relaxation in a fixed cell, 5 runs (9 atoms, 432 k-points, spin-polarised): from 26 s (1 step) to 73 s (2 steps) on 16 vCPUs, summing to 3.4 min."]}}